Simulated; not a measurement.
{"formula": "Li3B7O12", "space_group": "P-1", "property": "dielectric response", "method": {"name": "r²SCAN perturbation theory, at 0 K", "program": "dft", "known_error": "In our tests against measurements, in r²SCAN, electronic permittivities of main-group and closed-shell compounds were typically 4% too high (65 crystals), and static ones under 20 were 4% off (85, mostly measured at room temperature)."}, "notes": ["The indices and the reflectance, at normal incidence, hold well below the gap and above the vibrations, and the polarisability is by Clausius and Mossotti's relation. A single permittivity is a mean over directions, and the single index and the reflectance follow from the mean electronic permittivity. The principal indices are listed lowest first, and the birefringence is their spread.", "Tensors have x along a and y in the plane of a and b, and a Born tensor is that of the atom at its site's listed position, with a row for each direction of the field. An element's sites are numbered in the structure's order.", "The listed frequencies are harmonic, at Γ and transverse, with each degenerate set given once. Stability away from Γ wasn't calculated.", "The remaining notes are on the crystal's structure and ground state.", "The gap in r²SCAN is typically 20 to 30% too narrow, by our tests."], "values": {"static_permittivity": 5.54, "electronic_permittivity": 2.45, "ionic_permittivity": 3.09, "refractive_index": 1.56, "principal_refractive_indices": [1.537, 1.569, 1.587], "birefringence": 0.05, "reflectance_below_the_gap": 0.048, "electronic_polarisability_Å3_per_formula_unit": 16.0, "static_permittivity_tensor": [[6.94, 0.01, -0.91], [0.01, 4.75, 0.05], [-0.91, 0.05, 4.93]], "electronic_permittivity_tensor": [[2.52, 0.01, 0], [0.01, 2.45, -0.04], [0, -0.04, 2.38]], "born_charges_e": [{"site": "Li1", "mean": 1.08, "tensor": [[1.14, -0.1, -0.06], [-0.02, 1.12, -0.04], [-0.06, -0.02, 0.97]]}, {"site": "Li2", "mean": 1.1, "tensor": [[1.18, -0.14, 0.09], [-0.14, 1.03, -0.05], [0.09, -0.1, 1.09]]}, {"site": "Li3", "mean": 1.11, "tensor": [[1.2, -0.05, 0.05], [-0.09, 1.15, -0.04], [0.09, -0.08, 0.99]]}, {"site": "B1", "mean": 2.52, "tensor": [[2.82, 0.09, 0.02], [-0.47, 2.55, 0], [0.03, 0.05, 2.19]]}, {"site": "B2", "mean": 2.39, "tensor": [[2.32, 0.19, -0.09], [0.13, 2.27, 0.27], [-0.22, 0.23, 2.58]]}, {"site": "B3", "mean": 2.05, "tensor": [[1.73, -0.56, 0.29], [-0.58, 1.58, 0.4], [0.39, 0.26, 2.84]]}, {"site": "B4", "mean": 2.1, "tensor": [[2.44, 0.66, 0.03], [0.83, 1.4, -0.41], [-0.03, -0.75, 2.47]]}, {"site": "B5", "mean": 2.01, "tensor": [[2.8, 0.1, -0.13], [0.39, 2.31, -0.63], [-0.15, -0.46, 0.91]]}, {"site": "B6", "mean": 2.11, "tensor": [[2.83, -0.41, -0.05], [-0.22, 2.63, -0.37], [-0.04, -0.24, 0.88]]}, {"site": "B7", "mean": 2.45, "tensor": [[2.19, 0.39, -0.13], [0.2, 2.62, -0.2], [-0.03, 0.04, 2.52]]}, {"site": "O1", "mean": -1.62, "tensor": [[-1.47, 0.47, 0.1], [0.56, -1.83, -0.45], [0.17, -0.41, -1.56]]}, {"site": "O2", "mean": -1.59, "tensor": [[-1.73, -0.39, -0.43], [-0.43, -1.53, -0.18], [-0.4, -0.1, -1.52]]}, {"site": "O3", "mean": -1.52, "tensor": [[-1.53, 0.46, -0.29], [0.54, -1.31, 0.3], [-0.32, 0.27, -1.71]]}, {"site": "O4", "mean": -1.59, "tensor": [[-2.17, -0.52, 0.17], [-0.56, -1.8, 0.17], [0.17, 0.1, -0.8]]}, {"site": "O5", "mean": -1.56, "tensor": [[-1.15, 0.13, 0.01], [0.2, -1.19, -0.39], [0, -0.34, -2.33]]}, {"site": "O6", "mean": -1.65, "tensor": [[-1.6, -0.27, 0.48], [-0.22, -1.2, 0.3], [0.48, 0.56, -2.13]]}, {"site": "O7", "mean": -1.63, "tensor": [[-2.47, 0.61, -0.11], [0.66, -1.61, 0.09], [-0.11, 0.07, -0.82]]}, {"site": "O8", "mean": -1.51, "tensor": [[-1.37, 0.14, 0], [0.13, -2.31, 0.36], [-0.05, 0.23, -0.86]]}, {"site": "O9", "mean": -1.56, "tensor": [[-1.81, -0.52, 0.09], [-0.5, -1.9, 0.48], [0, 0.32, -0.96]]}, {"site": "O10", "mean": -1.62, "tensor": [[-1.09, 0.04, -0.41], [0.06, -1.37, -0.37], [-0.44, -0.3, -2.4]]}, {"site": "O11", "mean": -1.45, "tensor": [[-2.4, 0.24, 0.03], [0.17, -1.3, 0.24], [0.02, 0.15, -0.65]]}, {"site": "O12", "mean": -1.61, "tensor": [[-1.86, -0.54, 0.35], [-0.64, -1.31, 0.51], [0.43, 0.51, -1.67]]}], "infrared_active_frequencies_cm-1": [110, 133, 145, 161, 183, 200, 229, 236, 256, 284, 295, 305, 333, 349, 365, 366, 378, 379, 405, 415, 420, 447, 464, 467, 496, 503, 520, 532, 545, 593, 620, 631, 653, 668, 679, 684, 702, 717, 734, 755, 782, 804, 829, 879, 895, 908, 942, 962, 991, 1006, 1040, 1071, 1096, 1131, 1142, 1299, 1309, 1336, 1360, 1400, 1410, 1439, 1503], "permittivity_that_each_adds": [0.0, 0.47, 0.17, 0.14, 0.01, 0.05, 0.06, 0.05, 0.11, 0.0, 0.0, 0.01, 0.04, 0.06, 0.05, 0.06, 0.04, 0.08, 0.06, 0.06, 0.01, 0.04, 0.03, 0.13, 0.01, 0.0, 0.01, 0.05, 0.03, 0.01, 0.01, 0.01, 0.01, 0.03, 0.03, 0.02, 0.02, 0.01, 0.0, 0.01, 0.03, 0.04, 0.07, 0.02, 0.16, 0.19, 0.07, 0.03, 0.06, 0.07, 0.02, 0.01, 0.02, 0.02, 0.03, 0.04, 0.06, 0.08, 0.01, 0.03, 0.05, 0.01, 0.01], "other_optical_frequencies_cm-1": [101, 117, 120, 137, 144, 161, 176, 186, 199, 228, 235, 275, 276, 289, 313, 326, 334, 347, 370, 373, 385, 392, 403, 424, 436, 460, 469, 495, 501, 509, 513, 540, 595, 606, 635, 651, 670, 684, 696, 710, 723, 745, 756, 774, 803, 841, 849, 878, 902, 939, 963, 997, 1010, 1044, 1083, 1108, 1134, 1186, 1289, 1294, 1335, 1344, 1383, 1404, 1429, 1495], "highest_polar_longitudinal_frequency_cm-1": 1538}, "structure": {"cell": {"a": 6.493, "b": 7.842, "c": 8.524, "alpha": 91.91, "beta": 104.94, "gamma": 99.42}, "sites": [["Li", "2i", 0.0151, 0.3061, 0.1857], ["Li", "2i", 0.2178, 0.8005, 0.5303], ["Li", "2i", 0.4862, 0.9238, 0.1929], ["B", "2i", 0.0435, 0.7096, 0.1865], ["B", "2i", 0.0935, 0.0363, 0.7021], ["B", "2i", 0.2145, 0.1367, 0.9944], ["B", "2i", 0.2494, 0.1322, 0.4632], ["B", "2i", 0.2668, 0.504, 0.7728], ["B", "2i", 0.3859, 0.5735, 0.2119], ["B", "2i", 0.4418, 0.275, 0.2761], ["O", "2i", 0.0357, 0.8293, 0.3176], ["O", "2i", 0.0507, 0.1365, 0.3545], ["O", "2i", 0.0593, 0.2381, 0.9742], ["O", "2i", 0.0646, 0.4677, 0.7925], ["O", "2i", 0.2253, 0.0282, 0.8686], ["O", "2i", 0.2616, 0.0563, 0.6074], ["O", "2i", 0.2716, 0.7048, 0.1901], ["O", "2i", 0.3165, 0.4146, 0.2564], ["O", "2i", 0.3277, 0.6586, 0.7129], ["O", "2i", 0.3603, 0.1361, 0.1424], ["O", "2i", 0.4093, 0.3899, 0.8143], ["O", "2i", 0.4399, 0.1987, 0.4303]], "relaxed_in": "r²SCAN", "starting_structure": "a measured one from the Crystallography Open Database"}, "ground_state": {"method": "r²SCAN", "program": "dft", "energy_above_hull_meV_per_atom": 0, "magnetic_order": "none"}, "notes_on_the_results": {"notes": ["Of the 3.09 that the ions add to the mean permittivity, 0.47 comes from the vibration at 133 cm⁻¹ (kinetic energy 51% O and 44% Li). The polar vibrations' mean frequency, weighted by what each adds and taken over inverse squares, is 246 cm⁻¹.", "The lowest optical vibration's kinetic energy is 80% O and 16% B, and the highest one's 69% B and 31% O.", "The structure's symmetry forbids piezoelectricity."]}, "run_times": {"this_property": ["r²SCAN DFPT Γ-point phonons, permittivity and Born charges with their ground state (44 atoms, 24 k-points, further k-points of its own for the field's response): 2.6 min on 16 vCPUs (Intel Xeon)."]}}